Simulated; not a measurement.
{"formula": "CaLa5In6", "space_group": "Cmmm", "property": "orbital make-up of the electronic states", "method": {"name": "r²SCAN, with Löwdin's projections of the states", "program": "our DFT code", "known_error": "In our tests on 61 crystals, our DFT code and VASP agreed within 0.05 eV on a centre and 1 point on a share nine times in ten, but another choice of orbitals often changes a share by 10 to 60% of itself, and typically moves a centre by 0.1 eV, or by 0.3 for an early metal's d and 0.7 for a metal's p."}, "notes": ["Our DFT code projects the states on free atoms' orbitals, made orthogonal by Löwdin's method, and our own script averages over energy, so counts and shares are approximate.", "A shell's centre is the mean energy of the middle 80% of its filled states, over all its element's atoms, and its marks are the means around their 10% and 90% points. Its count includes its share of the bonds, so a formally empty shell has one too.", "Energies are from the Fermi level, and states are counted down to −12 eV, or −17 for La 5d, In 5s and In 5p. A shell may have gaps between its marks, so its centre is a mean and needn't be a level. Weight in a distant band can pull a mark far out, and the centre too.", "Densities of states are of both spins, and are converged to about 5%, except beside narrow peaks and in dips. Those at the Fermi level are averaged over about 0.1 eV, so beside a steep edge they take in its tail.", "The rest of the states lies in shells that aren't named, such as most elements' outer s, or in no orbital, as between the atoms. Most metals' empty p shells aren't projected on, so their neighbours' counts and shares take in part of that weight.", "The empty d shell of Ca is projected on for the shares, and not for the counts.", "The d shells of Ca and La are wide enough to take in part of the neighbours' states, so their weight in the filled states and at the Fermi level can be too high.", "The f shell of La is empty in the free atom, so its count is mixed in from other states, and its weight in the filled states and at the Fermi level depends much on the projection.", "These states are calculated without spin–orbit coupling, which would split In 5p."], "structure": {"cell": {"a": 5.549, "b": 16.69, "c": 7.929}, "sites": [["Ca", "2a", 0, 0, 0], ["La", "2d", 0, 0, 0.5], ["La", "4i", 0, 0.3373, 0], ["La", "4j", 0, 0.33, 0.5], ["In", "4l", 0, 0.5, 0.2492], ["In", "8n", 0, 0.1637, 0.244]], "relaxed_in": "r²SCAN", "starting_structure": "a calculated one from the Alexandria database"}, "values": {"filled_shells": {"La 5d": {"electrons_per_atom": 2.2, "centre_eV": -1.78, "lower_mark_eV": -5.3, "upper_mark_eV": -0.2}, "La 4f": {"electrons_per_atom": 0.1, "centre_eV": -0.98, "lower_mark_eV": -3.2, "upper_mark_eV": -0.2}, "In 5s": {"electrons_per_atom": 1.3, "centre_eV": -5.36, "lower_mark_eV": -6.3, "upper_mark_eV": -3.5}, "In 5p": {"electrons_per_atom": 2.1, "centre_eV": -1.49, "lower_mark_eV": -3.7, "upper_mark_eV": -0.4}}, "states_at_the_fermi_level_per_eV_per_atom": 0.52, "mean_states_per_eV_per_atom_in_ranges_from_the_fermi_level": {"−1.5 to 0 eV": 0.73, "−0.3 to 0 eV": 0.77, "0 to 0.3 eV": 0.47, "0 to 1.5 eV": 1.17}, "shares_at_the_fermi_level_percent": {"La 5d": 55, "In 5p": 27, "La 4f": 6, "Ca 3d": 4, "In 5s": 4, "the rest": 3}, "states_at_the_fermi_level_per_eV_per_atom_of_its_element": {"Ca 3d": 0.26, "La 5d": 0.68, "La 4f": 0.078, "In 5s": 0.038, "In 5p": 0.28}}, "ground_state": {"method": "r²SCAN", "program": "our DFT code", "energy_above_hull_meV_per_atom": 14, "magnetic_order": "none"}, "notes_on_the_results": {"notes": ["Within 1.5 eV of the Fermi level the density of states, per eV and atom and averaged over about 0.1 eV, is highest (1.84) at +1.30 eV. Within 1.5 eV of the Fermi level it is lowest (0.45) at +0.35 eV."]}, "run_times": {"this_property": ["Our DFT code, r²SCAN single point with density of states, 2 runs (12 atoms, 245 k-points, 1,521-point k-mesh for the density of states): 48 to 64 s each on 16 vCPUs (AMD EPYC).", "Of these, the runs added for the analysis of the shells (methods run: r²SCAN) used 13 vCPU-minutes.", "Of these, the runs added for the analysis of the Fermi level (methods run: r²SCAN) used 17 vCPU-minutes.", "A calculation may also rest on runs that weren't added for it."]}}